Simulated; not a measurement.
{"series": "Cl on C's site in different crystals, at a charge of +3, as a scatterer of heat", "what_changes": "the host, in order of its own conductivity", "about": "These values are gathered from the members' own records, and the series may have further members that aren't given here. A pair of members is compared in the methods that have both. The methods disagree on it if two put it in opposite orders, each by more than any stated margin, and it's otherwise too close to tell if one is within that margin. Signs are counted likewise. A percentage is null where the mean size is within the margin. Agreement between methods doesn't show that they're right.", "quantities": [{"quantity": "the thermal resistivity that 1e20 defects per cm³ add at 300 K, in m K/kW", "methods_and_checks": ["Each value is from VASP's force constants in that method, our T-matrix for one defect, and phono3py's Boltzmann equation, with our own sum over the three lowest branches. HSE06 and PBEsol take part of their force constants from r²SCAN, so the three aren't independent. Scattering by free carriers is left out, and for dopants that give them the measured added resistivity is typically four times r²SCAN's. For other impurities r²SCAN's is typically off by a factor of 1.6, either way. Both missed our pass mark of 1.5. Defects nearly always lower the conductivity, so the tally of signs says little here."], "members": [{"member": "4H-SiC", "note": "It's at 2b (0.3333, 0.6667, 0.4381).", "r²SCAN": 2.25, "HSE06": 2.24, "PBEsol": 2.49}, {"member": "3C-SiC", "r²SCAN": 2.15, "HSE06": 2.17, "PBEsol": 2.43}], "agreement": {"all methods": {"on_each_member's_sign": {"agree": 2, "disagree": 0}, "on_each_pair's_order": {"agree": 1, "disagree": 0}}, "HSE06 against r²SCAN": {"on_each_member's_sign": {"agree": 2, "disagree": 0}, "on_each_pair's_order": {"agree": 1, "disagree": 0}, "mean_difference": 0.005, "mean_absolute_difference_as_percent_of_the_mean_size": 0.7, "mean_absolute_difference_in_changes_between_members_as_percent_of_their_mean_size": 30.0}, "PBEsol against r²SCAN": {"on_each_member's_sign": {"agree": 2, "disagree": 0}, "on_each_pair's_order": {"agree": 1, "disagree": 0}, "mean_difference": 0.26, "mean_absolute_difference_as_percent_of_the_mean_size": 11.8, "mean_absolute_difference_in_changes_between_members_as_percent_of_their_mean_size": 40.0}}}, {"quantity": "the fall in the conductivity, as a mean over directions, at 300 K with 1e20 defects per cm³, in per cent", "methods_and_checks": ["Each value is from VASP's force constants in that method, our T-matrix for one defect, and phono3py's Boltzmann equation, with our own sum over the three lowest branches. HSE06 and PBEsol take part of their force constants from r²SCAN, so the three aren't independent. Scattering by free carriers is left out, and for dopants that give them the measured added resistivity is typically four times r²SCAN's. For other impurities r²SCAN's is typically off by a factor of 1.6, either way. Both missed our pass mark of 1.5. Defects nearly always lower the conductivity, so the tally of signs says little here."], "members": [{"member": "4H-SiC", "note": "It's at 2b (0.3333, 0.6667, 0.4381).", "r²SCAN": 48.1, "HSE06": 50.4, "PBEsol": 50.8}, {"member": "3C-SiC", "r²SCAN": 50.6, "HSE06": 52.9, "PBEsol": 52.9}], "agreement": {"margin": 1.0, "all methods": {"on_each_member's_sign": {"agree": 2, "disagree": 0}, "on_each_pair's_order": {"agree": 1, "disagree": 0}}, "HSE06 against r²SCAN": {"on_each_member's_sign": {"agree": 2, "disagree": 0}, "on_each_pair's_order": {"agree": 1, "disagree": 0}, "mean_difference": 2.3, "mean_absolute_difference_as_percent_of_the_mean_size": 4.7, "mean_absolute_difference_in_changes_between_members_as_percent_of_their_mean_size": 0.0}, "PBEsol against r²SCAN": {"on_each_member's_sign": {"agree": 2, "disagree": 0}, "on_each_pair's_order": {"agree": 1, "disagree": 0}, "mean_difference": 2.5, "mean_absolute_difference_as_percent_of_the_mean_size": 5.1, "mean_absolute_difference_in_changes_between_members_as_percent_of_their_mean_size": 16.0}}}, {"quantity": "the guest's mean stiffness against being moved alone, as a change in per cent from that of the atom that it replaces", "methods_and_checks": ["Each value is from VASP's force constants in that method, our T-matrix for one defect, and phono3py's Boltzmann equation, with our own sum over the three lowest branches. HSE06 and PBEsol take part of their force constants from r²SCAN, so the three aren't independent. Scattering by free carriers is left out, and for dopants that give them the measured added resistivity is typically four times r²SCAN's. For other impurities r²SCAN's is typically off by a factor of 1.6, either way. Both missed our pass mark of 1.5."], "members": [{"member": "4H-SiC", "note": "It's at 2b (0.3333, 0.6667, 0.4381).", "r²SCAN": -57.0, "HSE06": -57.0, "PBEsol": -58.0}, {"member": "3C-SiC", "r²SCAN": -56.0, "HSE06": -57.0, "PBEsol": -58.0}], "agreement": {"margin": 2.0, "all methods": {"on_each_member's_sign": {"agree": 2, "disagree": 0}, "on_each_pair's_order": {"agree": 0, "disagree": 0, "too_close_to_tell": 1}}, "HSE06 against r²SCAN": {"on_each_member's_sign": {"agree": 2, "disagree": 0}, "on_each_pair's_order": {"agree": 0, "disagree": 0, "too_close_to_tell": 1}, "mean_difference": -0.5, "mean_absolute_difference_as_percent_of_the_mean_size": 0.9, "mean_absolute_difference_in_changes_between_members_as_percent_of_their_mean_size": null}, "PBEsol against r²SCAN": {"on_each_member's_sign": {"agree": 2, "disagree": 0}, "on_each_pair's_order": {"agree": 0, "disagree": 0, "too_close_to_tell": 1}, "mean_difference": -1.5, "mean_absolute_difference_as_percent_of_the_mean_size": 2.7, "mean_absolute_difference_in_changes_between_members_as_percent_of_their_mean_size": null}}}]}